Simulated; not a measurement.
{"formula": "VMo2S4", "space_group": "C2/m", "property": "lattice thermal conductivity", "of": {"temperature_K": 300}, "method": {"name": "harmonic phonons by finite displacements in r²SCAN", "program": "Our DFT code for the forces and phonopy 4.13 for the interpolation, with our own scripts for the force constants and sums", "known_error": "In our tests of r²SCAN, 11 of 136 crystals with a measured structure had an imaginary mode, and in 7 crystals whose lowest mode was at 20i to 73i cm⁻¹, VASP's lay within 9 cm⁻¹ of it."}, "notes": ["Its magnetic state has less symmetry than its space group, as has any distortion that comes with it, which can split modes, and where it makes two kinds of one named point, the softer is listed.", "r²SCAN can invent an imaginary mode in a magnetic metal: in our test it gave a stable ferromagnet (hcp Co) a large one, in two programs.", "The k-points can move a metal's low modes far: in our tests a denser mesh raised one by half in one metal, and made a large imaginary one real in another.", "Wavevectors q are in the reciprocal axes of the conventional cell.", "The remaining notes are on the crystal's structure and ground state.", "r²SCAN can choose the wrong magnetic order, or give one to a crystal that really has none."], "caution": "Some of these results are doubtful; see the notes after them.", "structure": {"cell": {"a": 13.027, "b": 3.256, "c": 5.961, "beta": 113.74}, "sites": [["V", "2a", 0, 0, 0], ["Mo", "4i", 0.2571, 0, 0.3153], ["S", "4i", 0.1087, 0, 0.4484], ["S", "4i", 0.3616, 0, 0.0229]], "relaxed_in": "r²SCAN", "starting_structure": "a measured one from the Crystallography Open Database"}, "values": {"conductivity_W_per_m_K": null}, "ground_state": {"method": "r²SCAN", "program": "our DFT code", "energy_above_hull_meV_per_atom": 21, "magnetic_order": "antiferromagnetic"}, "notes_on_the_results": {"notes": ["No conductivity was calculated, since the Boltzmann equation needs every phonon to be real.", "With so small a gap the electrons are smeared by 0.15 eV, as a metal's are, which can put some of them across it.", "There are imaginary modes at 4 of the 8 wavevectors that were calculated. The lowest calculated mode is 116i cm⁻¹ at q = (1/2, 1/2, 1/2). It has 83% of its kinetic energy on Mo and 15% on S, and moves the atoms mostly along b. Mo moves furthest. So the crystal, as calculated, would distort at 0 K, unless zero-point motion prevents it. Heat can make such a structure stable, which harmonic phonons can't show.", "The remaining notes are on the crystal's structure and ground state.", "In its magnetic order, a distortion strains the crystal by up to 0.2%, which is averaged out in the structure that is given.", "Calculated moments can open a gap as narrow as this crystal's in one that is really a metal, as r²SCAN's do in TaSe₂, though a real gap may also be wider."]}, "run_times": {"this_property": ["Our DFT code, r²SCAN single point, 109 runs (spin-polarised): from 42 s (14 atoms, 480 k-points) to 3.5 min (28 atoms, 240 k-points) on 16 vCPUs (AMD EPYC), summing to 3.2 h.", "phonopy, phonon spectrum and thermal properties from given force constants (7 atoms): 2 s on 4 vCPUs (AMD EPYC).", "phonopy, phonon density of states from given force constants (7 atoms): 1 s on 4 vCPUs (AMD EPYC).", "Together these used 51 vCPU-hours."]}}